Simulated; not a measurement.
{"formula": "TiNb2S4", "space_group": "C2/m", "property": "electric field gradients and quadrupole couplings", "method": {"name": "r²SCAN", "program": "dft", "known_error": "In our tests on 74 crystals, none a known magnet or with a U, 83 quadrupole couplings lay typically 10% from the measured ones, but small ones can be far off, and in four salts with nearly degenerate d orbitals Fe's Mössbauer splittings were mostly 1.6 to 3 times too large."}, "notes": ["The gradients are for atoms at rest. Vzz is the tensor's principal value of largest size. A coupling is the size of eQVzz/h, for the isotope's tabulated quadrupole moment Q (Stone, IAEA, INDC(NDS)-0833, 2021). A site's number counts its element's sites in the structure's order.", "The gradients are those of the magnetic state, whose order, uneven filling of the orbitals or slight distortion can give a site a gradient or an asymmetry that the structure's symmetry forbids. Where it makes a site's atoms differ, the largest is given. An NQR line leaves out the hyperfine field of that order, which would split it.", "The remaining notes are on the crystal's structure and ground state.", "Without a U, r²SCAN can turn an insulating sulfide or selenide with moments into a metal, as r²SCAN did GaV₄S₈ in our tests, though most such metals had no gap in HSE06 either.", "r²SCAN can give a metal moments that are too large, or that the real one lacks, and can choose the wrong order."], "caution": "Some of these results are doubtful; see the notes after them.", "values": {"sites": {"Ti": {"Vzz_1e21_V_per_m2": -2.36, "asymmetry": 0.12, "isotope": "49Ti", "quadrupole_coupling_size_MHz": 14.1, "highest_NQR_line_MHz": 3.01}, "Nb": {"Vzz_1e21_V_per_m2": -3.47, "asymmetry": 0.21, "Vzz_axis": "along a", "isotope": "93Nb", "quadrupole_coupling_size_MHz": 26.9, "highest_NQR_line_MHz": 4.46}, "S1": {"Vzz_1e21_V_per_m2": 1.78, "asymmetry": 0.37, "isotope": "33S", "quadrupole_coupling_size_MHz": 2.99, "highest_NQR_line_MHz": 1.53}, "S2": {"Vzz_1e21_V_per_m2": -1.55, "asymmetry": 0.52, "isotope": "33S", "quadrupole_coupling_size_MHz": 2.6, "highest_NQR_line_MHz": 1.36}}}, "structure": {"cell": {"a": 13.316, "b": 3.376, "c": 6.053, "beta": 114.77}, "sites": [["Ti", "2a", 0, 0, 0], ["Nb", "4i", 0.259, 0, 0.3183], ["S", "4i", 0.1055, 0, 0.4435], ["S", "4i", 0.3635, 0, 0.0202]], "relaxed_in": "r²SCAN", "starting_structure": "a guess, made by putting other elements into a known structure and scaling its cell"}, "ground_state": {"method": "r²SCAN", "program": "dft", "energy_above_hull_meV_per_atom": 33, "magnetic_order": "ferromagnetic"}, "notes_on_the_results": {"notes": ["By Löwdin's projections, Nb's d orbitals hold 4.19 electrons, and dxy + dx²−y² − (dxz + dyz)/2 − dz² is −0.15, with z along the axis of Vzz. These counts move charge from anions to cations, so they compare only between sites with like neighbours, and to about 0.03 electron. A positive imbalance makes Vzz more positive, but uneven p orbitals, which aren't counted, often outweigh it.", "At Ti, S1 and S2, a coarser mesh of k-points may change the gradient by up to a quarter, or by 0.04 × 10²¹ V/m² where it is small."]}, "run_times": {"this_property": ["r²SCAN single point with electric field gradients, 2 runs (7 atoms, spin-polarised): 46 s (1,536 k-points) and 81 s (3,456 k-points) on 16 vCPUs (AMD EPYC).", "r²SCAN single point (7 atoms, 960 k-points, spin-polarised): 38 s on 16 vCPUs (AMD EPYC).", "Together these used 44 vCPU-minutes."]}}